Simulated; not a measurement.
{"fragment": "SiI2N(C(CH3)(NCH3))(CH3)", "formula": "SiC4H9N2I2", "face": "NiSi₂(111)", "about": "Part of a network of reactions for the thermal atomic layer deposition of NiSi2 on itself. The slab was cut from the crystal at rev-vdW-DF2's lattice (a = 5.437 Å), and is 10.9 Å thick, with its lowest 50% of atoms held and Si outermost. In rev-vdW-DF2 it had the lowest surface energy of 18 endings of 9 low-index faces that aren't polar, each in its smallest cell, at chemical potentials midway between those of the film's equilibria with its two neighbouring solids. In rev-vdW-DF2's tests of this slab with Cl, CO and an adatom, a finer k-mesh than the energies' moved an energy of adsorption by up to 0.02 eV (2.5%), a wider cell (where the site was the same) by 0.009 eV (1.1%), and more held layers by 0.01 eV (1.2%), where the percentages are of those energies' mean size.", "method": "Plane-wave PAW DFT. rev-vdW-DF2 made the structures and vibrations, from starts that learned potentials proposed, and r²SCAN+rVV10, optB88-vdW and RPBE are single points on those structures. optB88-vdW is close kin to rev-vdW-DF2, so their agreement shows little, and RPBE has no dispersion, so it binds large fragments too weakly. A star marks what is adsorbed. Each fragment is alone in its cell on a clean face, where a film that grows is crowded and rough. Energies are electronic, with no zero-point energy unless they say so. The slab is Ni36Si72, with its lowest 54 atoms held, in a cell of 1.15 nm² by 30 Å, with a dipole correction. Its k-mesh is 2×2 shifted for structures and 3×3 shifted for energies, which are extrapolated from a Gaussian smearing of 0.2 eV. Each energy had a search for lower electronic states. rev-vdW-DF2's also tested for a magnet, and the other methods have spin only where it found one. Free molecules and solids were relaxed in rev-vdW-DF2 too, in cells and meshes of their own, and each method has one cutoff for them and the slab. Atoms count as bonded within 1.22 times the sum of their covalent radii plus 0.1 Å, and hollows of different stacking aren't told apart. Wavenumbers are with the slab held still, so by the reduced mass the stretch of a bond to one of its atoms is too low, by up to about half where that atom is much the lighter.", "search": "The learned potential PET-MAD relaxed 112 starts, which were made by docking it at random sites. It then tried 96 changes to the lowest. Another learned potential relaxed 144 more starts. DFT relaxed 5 of the proposed structures.", "known_errors": ["Against 9 binding energies of H, O and small molecules on Ru, Rh and Ir, derived from measurements, the mean absolute error was 0.33 eV (29% of the mean size) in rev-vdW-DF2, 0.49 (43%) in r²SCAN+rVV10, 0.33 (29%) in optB88-vdW and 0.29 (25%) in RPBE. In rev-vdW-DF2, all of them were too strong. RPBE's error is mostly that of NH₃ and two alkanes, which it binds too weakly or not at all. In rev-vdW-DF2, 7 differences between them of over 0.2 eV (0.61 on average) were 25% off, and 100% had the right sign. So rev-vdW-DF2 missed our pass mark (0.2 eV and 25%, with differences under 50% off and 85% right in sign). Trends between faces are barely tested. No measured case had a halogen, a precursor or a large ligand, or was on Mo or a compound.", "A random 75 early fragments were searched again, about three times as hard and from another seed. In rev-vdW-DF2 that found a state over 0.1 eV lower (3% of a mean formation energy) in 6 of them, by at most 0.8 eV. The larger ones among them had had about 50 to 65 starts on PET-MAD, where later ones have 112."], "first_starts_that_became_something_else_on_PET-MAD": {"SiIN(C(CH3)(NCH3))(CH3)* + I*": 17, "[CH3][N]1[C]2([CH3])[N]([CH3])[Si]12[I]* + I*": 7, "CH3CNCH3* + SiI2NCH3*": 6, "Me-amd* + SiI* + I*": 3, "others": 1}, "formation_energy_eV": {"reaction": "4 CH4(g) + 2 NH3(g) + SiH4(g) + 2 HI(g) → SiI2N(C(CH3)(NCH3))(CH3)* + 9.5 H2(g)", "rev-vdW-DF2": 0.93, "r²SCAN+rVV10": 1.4, "optB88-vdW": 0.75, "RPBE": 4.16, "range": "3.41 eV, 188% of their mean size (0.65 eV without RPBE)", "signs": "agree"}, "in_rev-vdW-DF2": {"bonded": "N to 1 Si; Si to 1 Ni and 1 Si", "bonds_to_the_slab_Å": {"N5–Si(s)": [1.87], "Si16–Ni(s)": [2.28], "Si16–Si(s)": [2.46]}, "own_bonds_Å": {"C1–N5": 1.47, "N5–C6": 1.34, "C6–C7": 1.5, "C6–N11": 1.34, "N11–C12": 1.47, "N11–Si16": 1.84, "Si16–I17": 2.57, "Si16–I18": 2.77}, "bader_charge_e": -0.41, "bader_charges_e": {"C1": 0.3, "N5": -1.4, "C6": 1.03, "C7": 0.01, "N11": -1.41, "C12": 0.31, "Si16": 1.26, "I17": -0.41, "I18": -0.42}, "work_function_eV": {"clean": 4.74, "with_it": 4.07}, "d_band_centre_of_the_bonded_atoms_when_clean_eV": -2.67, "largest_move_of_a_slab_atom_Å": 0.19, "poses_and_their_eV_above_it_on_the_structures_mesh": [["N to 1 Si; Si to 1 Ni and 1 Si", 0.0], ["N to 1 Si; Si to 1 Si", 0.04], ["N to 1 Si; Si to 1 Si", 0.05], ["N to 1 Si; C to 1 Si; Si to 1 Si", 0.37]], "structure_Å": "C1 0.00 0.00 2.50; H2 -1.05 0.00 2.18; H3 0.02 -0.02 3.60; H4 0.48 0.93 2.14; N5 0.64 -1.20 1.95; C6 1.60 -1.78 2.68; C7 2.42 -0.96 3.64; H8 2.29 0.11 3.46; H9 3.48 -1.20 3.51; H10 2.16 -1.19 4.68; N11 1.85 -3.09 2.54; C12 3.03 -3.67 3.21; H13 2.97 -3.52 4.30; H14 3.95 -3.23 2.81; H15 3.05 -4.75 3.01; Si16 0.67 -4.18 1.66; I17 0.61 -6.38 2.99; I18 -1.65 -3.36 2.94; Si(s) 0.33 -1.57 0.14; Ni(s) 0.28 -3.80 -0.55; Si(s) 2.33 -5.03 0.05"}, "run_times": ["a search for a fragment's poses with the learned potential PET-MAD (126 atoms): 906 s on 16 vCPUs (AMD EPYC).", "relaxations with a learned potential, and not DFT (126 atoms): 35 s on one shared H100.", "rev-vdW-DF2 relaxation of a slab, 6 runs (108 to 126 atoms): 33 to 692 s each on 16 vCPUs (AMD EPYC, Intel Xeon).", "rev-vdW-DF2 single point on a slab, with a search for lower electronic states, 4 runs (108 to 126 atoms): 26 to 859 s each on 16 vCPUs (AMD EPYC, Intel Xeon).", "r²SCAN+rVV10 single point on a slab, with a search for lower electronic states, 2 runs (108 to 126 atoms): 154 to 352 s each on 16 vCPUs (AMD EPYC, Intel Xeon).", "optB88-vdW single point on a slab, with a search for lower electronic states, 2 runs (108 to 126 atoms): 47 to 303 s each on 16 vCPUs (AMD EPYC, Intel Xeon).", "RPBE single point on a slab, with a search for lower electronic states, 2 runs (108 to 126 atoms): 34 to 53 s each on 16 vCPUs (AMD EPYC).", "rev-vdW-DF2 force constants of an adsorbate by finite differences in the DFT code, 3 runs (126 atoms): 952 to 1,410 s each on 16 vCPUs (AMD EPYC, Intel Xeon)."]}